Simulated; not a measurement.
{"formula": "RuPO4", "space_group": "Cmcm", "property": "band gap and magnetic moments under pressure", "method": {"name": "r²SCAN, from cells of slightly less and more volume with the shape and atoms relaxed, at 0 K", "program": "dft", "known_error": "In our tests of r²SCAN on nine mostly stiff crystals without moments, the gap's dE/d ln V was on average 1.0 eV from the measured one and its dE/dP 7 meV per GPa, though a soft crystal's error per GPa can be many times that, and those tests say nothing of a magnet's slopes."}, "notes": ["The remaining notes are on the crystal's structure and ground state.", "r²SCAN can choose the wrong magnetic order, or give one to a crystal that really has none."], "caution": "Some of these results are doubtful; see the notes after them.", "values": {"gap_slope_with_pressure_meV_per_GPa": -3.1, "gap_slope_with_log_volume_eV": 0.38, "least_direct_gap_slope_with_log_volume_eV": -0.62, "log_moment_slope_with_log_volume": 0.29, "hydrostatic_bulk_modulus_GPa": 124}, "structure": {"cell": {"a": 5.21, "b": 7.843, "c": 6.415}, "sites": [["Ru", "4a", 0, 0, 0], ["P", "4c", 0, 0.3515, 0.25], ["O", "8f", 0, 0.2519, 0.0478], ["O", "8g", 0.2462, 0.4685, 0.25]], "relaxed_in": "r²SCAN", "starting_structure": "a calculated one from the Alexandria database"}, "ground_state": {"method": "r²SCAN", "program": "dft", "energy_above_hull_meV_per_atom": 35, "band_gap_eV": 0.63, "magnetic_order": "antiferromagnetic"}, "notes_on_the_results": {"notes": ["With 2% less and more volume (steps of 0.02 in ln V), and the shape and atoms relaxed, in the same magnetic order, the pressure changes by +2.56 and −2.40 GPa, which is a bulk modulus of 124 GPa. Each 1% of volume changes a by 0.05%, b by 0.59% and c by 0.36%.", "The r²SCAN gap changes by −6 meV when squeezed and by +9 meV when stretched, so dE/d ln V is 0.38 eV and dE/dP is −3.1 meV per GPa.", "The least direct gap changes by +14 meV when squeezed and by −11 meV when stretched, so its dE/d ln V is −0.62 eV and its dE/dP is 5.0 meV per GPa.", "The integral of the spin density's size, which is 0.17 μB per atom, changes by −0.58% when squeezed and by +0.59% when stretched, so d ln m/d ln V is 0.29.", "A slope of under 1 eV in the volume is within the method's error, so even its sign is unsure.", "The remaining notes are on the crystal's structure and ground state.", "Without a U, the gap in r²SCAN of a compound with moments on an open d shell can be several times too narrow.", "The ground state leaves out spin–orbit coupling, which is strong on Ru, and can change or remove the moments, and with them the order and any gap."]}, "run_times": {"this_property": ["r²SCAN relaxation in a fixed cell, 6 runs (12 atoms, 320 k-points, spin-polarised): from 13 s (1 step) to 24 s (5 steps) on 16 vCPUs (AMD EPYC), summing to 1.8 min.", "r²SCAN single point with band energies, 3 runs (12 atoms, 320 k-points, spin-polarised): from 11 s (bands at 76 k-points) to 13 s (bands at 78 k-points) on 16 vCPUs (AMD EPYC), summing to 35 s.", "Together these used 38 vCPU-minutes."]}}